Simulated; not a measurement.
{"formula": "La4ScS7", "space_group": "Cm", "property": "relaxed structure and formation energy", "method": {"name": "r²SCAN+rVV10", "program": "dft"}, "notes": ["The hull is built from a list of measured and predicted phases of these elements, in the same method. Most of those were relaxed by a learned potential and then loosely by DFT, which in a few left the potential's cell as it was.", "In our tests the cohesive energies of 22 transition metals missed by 0.4 eV per atom on average, and a compound carries its elements' errors in proportion.", "The states at the Fermi level are averaged over about 0.1 eV.", "A label such as La1 counts that element's sites, in the structure's order.", "Our list of phases has no other structure of this formula, so none was compared."], "structure": {"cell": {"a": 13.31, "b": 3.972, "c": 11.717, "beta": 105.71}, "sites": [["La", "2a", 0, 0, 0], ["La", "2a", 0.1065, 0, 0.444], ["La", "2a", 0.3068, 0, 0.2123], ["La", "2a", 0.6988, 0, 0.8106], ["Sc", "2a", 0.8823, 0, 0.5815], ["S", "2a", 0.0343, 0, 0.7712], ["S", "2a", 0.2776, 0, 0.6562], ["S", "2a", 0.338, 0, 0.9584], ["S", "2a", 0.4745, 0, 0.5032], ["S", "2a", 0.6616, 0, 0.0609], ["S", "2a", 0.7405, 0, 0.3755], ["S", "2a", 0.9621, 0, 0.2234]], "relaxed_in": "r²SCAN+rVV10", "before_relaxation": {"source": "a guess, made by putting other elements into a known structure and scaling its cell", "space_group": "Cm", "cell": {"a": 13.274, "b": 3.941, "c": 11.974, "beta": 105.01}, "sites": [["La", "2a", 0, 0, 0], ["La", "2a", 0.107, 0, 0.4351], ["La", "2a", 0.3032, 0, 0.2048], ["La", "2a", 0.7002, 0, 0.8168], ["Sc", "2a", 0.8782, 0, 0.5792], ["S", "2a", 0.0346, 0, 0.7773], ["S", "2a", 0.2641, 0, 0.6566], ["S", "2a", 0.3382, 0, 0.9582], ["S", "2a", 0.4759, 0, 0.4915], ["S", "2a", 0.6618, 0, 0.0581], ["S", "2a", 0.7346, 0, 0.361], ["S", "2a", 0.9616, 0, 0.2195]]}}, "values": {"formation_energy_eV_per_atom": -2.434, "energy_above_hull_meV_per_atom": 46, "cohesive_energy_eV_per_atom": 5.99, "band_gap_eV": 0.0, "states_at_fermi_level_per_eV_per_atom": 0.14, "unenhanced_sommerfeld_coefficient_mJ_per_K2_per_mol_of_atoms": 0.34, "density_g_per_cm3": 4.59, "volume_Å3_per_atom": 24.85, "magnetic_order": "none", "dimensions_of_bonding": 3, "is_polar": true, "nearest_neighbours_Å": {"Sc–S": 2.57, "La–S": 2.77}, "neighbours": {"La1 and La2": "6 S at 2.77 to 2.92 Å [LaS₆ octahedron, angles 81 to 101°]", "La3": "8 S (7 at 2.84 to 3.11 and 1 at 3.53 Å)", "La4": "7 S at 2.90 to 3.10 Å [1 more S at 4.01 Å]", "Sc": "6 S (1 at 2.57, 3 at 2.63 and 2 at 2.70 Å) [ScS₆ octahedron, angles 84 to 98°]", "S1": "1 Sc at 2.57 Å and 3 La (1 at 2.84 and 2 at 2.90 Å)", "S2": "2 Sc at 2.70 Å and 3 La (1 at 2.88 and 2 at 3.06 Å)", "S3 and S5": "5 La at 2.87 to 3.11 Å", "S4": "2 Sc at 2.63 Å and 3 La (2 at 2.86 and 1 at 3.53 Å)", "S6": "1 Sc at 2.63 Å and 4 La (2 at 2.92 and 2 at 3.05 Å)", "S7": "4 La (1 at 2.77, 1 at 2.80 and 2 at 2.84 Å)"}, "shortest_distances_of_other_pairs_Å": {"La–Sc": 3.76, "La–La": 3.97, "Sc–Sc": 3.97}, "lowest_mixture_of_other_formulas": [{"formula": "La2S3", "space_group": "Pnma", "share_of_atoms": 0.75, "formation_energy_eV_per_atom": -2.538, "structure_is_from": "the Materials Project"}, {"formula": "Sc5S6", "space_group": "C2/m", "share_of_atoms": 0.183, "formation_energy_eV_per_atom": -2.245, "structure_is_from": "Alexandria"}, {"formula": "LaS", "space_group": "Fm-3m", "share_of_atoms": 0.067, "formation_energy_eV_per_atom": -2.466, "structure_is_from": "the Materials Project"}], "energy_above_that_mixture_meV_per_atom": 46}, "notes_on_the_results": {"notes": ["DFT reaches this structure both by itself and after a learned potential has taken the relaxation's first steps. No distortion of lower symmetry was looked for, except any that an order of spins or orbitals brings, so the crystal may be unstable against one.", "Through its 6 to 8 S, each La shares faces with 0 to 2 La, edges with 5 to 8 La and 0 to 3 Sc, and corners with 4 to 5 La and 0 to 4 Sc. Through its 6 S, Sc shares edges with 6 La and 2 Sc, and corners with 7 La.", "The formation energy is relative to double hcp La, hcp Sc (ferromagnetic in r²SCAN+rVV10, unlike the real metal; the moments lower that metal by about 40 meV per Sc atom) and orthorhombic S₈.", "No lower state came from starting with parallel spins.", "Its Fermi level lies about 0.9 eV above a gap of about 1.2 eV, with 1 electron between them for every 12 atoms."], "on_the_method": {"known_error": "On compounds with a large volume per atom in our tests, it missed measured formation enthalpies by 0.06 eV per atom and volumes by 1.7% on average. Its competing phases and elements may have used any of our builds. Put on one zero, their energies agreed within 0.13 meV per atom in nine of ten, but about one magnetic run in fifty ended in another state."}}, "run_times": {"relaxation_and_ground_state": ["The learned potential PET-MAD, first guess at the structure, which DFT may not use (12 atoms): 12 s on 4 vCPUs (Intel Xeon).", "r²SCAN+rVV10 single point, 2 runs (12 atoms, 36 k-points, spin-polarised): 17 to 18 s each on 4 vCPUs (AMD EPYC).", "r²SCAN+rVV10 single point, 4 runs (12 atoms): from 8 s (120 k-points, light settings) to 26 s (400 k-points) on 16 vCPUs (Intel Xeon), summing to 68 s.", "r²SCAN+rVV10 relaxation, 2 runs (12 atoms, 6 steps): 16 s (60 k-points) and 25 s (120 k-points) on 16 vCPUs (Intel Xeon).", "r²SCAN+rVV10 single point with band energies (12 atoms, 160 k-points, bands at 236 k-points): 33 s on 16 vCPUs (Intel Xeon).", "Together these used 41 vCPU-minutes."]}}